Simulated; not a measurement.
{"formula": "Ti8C4Bi", "space_group": "C2/m", "property": "plasma frequency and Fermi velocity", "method": {"name": "r²SCAN", "program": "The DFT code and BoltzTraP2 26.3.1", "known_error": "In our tests on 28 metals, its plasma frequencies missed the measured ones by 13% in the median and were mostly too high, most of all in the magnets Fe and FeSn, at 1.7 and 2.6 times the measured."}, "notes": ["BoltzTraP2 interpolated the bands from 850 irreducible k-points. The sums over the Fermi surface are at 300 K, without spin–orbit coupling. The plasma frequency is Drude's, unscreened. All electrons are taken to have one mean free path λ, which isn't calculated. Correlations that make electrons heavier are left out."], "values": {"plasma_frequency_eV": 2.57, "rms_fermi_velocity_1e5_m_per_s": 2.67, "resistivity_times_mean_free_path_1e-16_ohm_m2": 21.7, "lowest_plasma_frequency_eV": 1.78, "highest_plasma_frequency_eV": 3.48, "resistivity_times_mean_free_path_along_best_axis_1e-16_ohm_m2": 13.2, "resistivity_times_mean_free_path_along_worst_axis_1e-16_ohm_m2": 38.6}, "structure": {"cell": {"a": 14.824, "b": 3.138, "c": 10.098, "beta": 129.77}, "sites": [["Ti", "4i", 0.0387, 0, 0.7233], ["Ti", "4i", 0.2894, 0, 0.9261], ["Ti", "4i", 0.3316, 0, 0.6524], ["Ti", "4i", 0.369, 0, 0.4104], ["C", "4i", 0.1481, 0, 0.4646], ["C", "4i", 0.333, 0, 0.1696], ["Bi", "2a", 0, 0, 0]], "relaxed_in": "r²SCAN", "starting_structure": "a calculated one from the Alexandria database"}, "ground_state": {"method": "r²SCAN", "program": "dft", "energy_above_hull_meV_per_atom": 25, "magnetic_order": "none"}, "notes_on_the_results": {"notes": ["The plasma frequency is 3.48 eV along b, 2.13 at 18° from a and 1.78 at 18° from the normal to the ab plane, with a root mean square of 2.57. On their own k-mesh, these sums have 0.49 states per eV and atom at the Fermi level.", "The resistivity times λ is 13.2 × 10⁻¹⁶ Ω m² along b, 27.3 at 19° from a and 38.6 at 19° from the normal to the ab plane, with a harmonic mean of 21.7."]}, "run_times": {"this_property": ["r²SCAN single point with band energies, 5 runs (13 atoms, 300 k-points): from 15 s (bands at 124 k-points) to 31 s (bands at 850 k-points) on 16 vCPUs (AMD EPYC), summing to 1.8 min.", "BoltzTraP2, band interpolation and Boltzmann transport, 3 runs (13 atoms, 8 bands): from 3 s (124 irreducible k-points) to 5 s (850 irreducible k-points) on 4 vCPUs (Intel Xeon), summing to 12 s.", "Together these used 30 vCPU-minutes."]}}